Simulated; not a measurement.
{"formula": "ScAlCr2O6", "space_group": "R3", "property": "band gap and magnetic moments under pressure", "method": {"name": "r²SCAN+U (U = 1 eV on Cr), from cells of slightly less and more volume with the shape and atoms relaxed, at 0 K", "program": "dft", "known_error": "In our tests of r²SCAN on nine mostly stiff crystals without moments, the gap's dE/d ln V was on average 1.0 eV from the measured one and its dE/dP 7 meV per GPa, though a soft crystal's error per GPa can be many times that, and those tests say nothing of a magnet's slopes."}, "notes": ["The remaining notes are on the crystal's structure and ground state.", "In our tests on oxides, the gap in r²SCAN with a U missed measured ones by 0.5 eV on average, and was about as often too wide as too narrow.", "r²SCAN+U can choose the wrong magnetic order, or give one to a crystal that really has none."], "values": {"gap_slope_with_pressure_meV_per_GPa": 11.1, "gap_slope_with_log_volume_eV": -2.52, "least_direct_gap_slope_with_log_volume_eV": -2.64, "log_moment_slope_with_log_volume": 0.18, "hydrostatic_bulk_modulus_GPa": 226}, "structure": {"cell": {"a": 5.021, "c": 13.595}, "sites": [["Sc", "3a", 0, 0, 0], ["Al", "3a", 0, 0, 0.4916], ["Cr", "3a", 0, 0, 0.2907], ["Cr", "3a", 0, 0, 0.795], ["O", "9b", 0.0152, 0.7173, 0.3938], ["O", "9b", 0.023, 0.3464, 0.5542]], "relaxed_in": "r²SCAN+U (U = 1 eV on Cr)", "starting_structure": "a calculated one from the Alexandria database"}, "ground_state": {"method": "r²SCAN+U", "program": "dft", "energy_above_hull_meV_per_atom": 45, "band_gap_eV": 2.92, "magnetic_order": "ferromagnetic"}, "notes_on_the_results": {"notes": ["With 2% less and more volume (steps of 0.02 in ln V), and the shape and atoms relaxed, in the same magnetic order, the pressure changes by +4.71 and −4.33 GPa, which is a bulk modulus of 226 GPa. Each 1% of volume changes a by 0.31% and c by 0.39%.", "The r²SCAN+U gap changes by +50 meV when squeezed and by −51 meV when stretched, so dE/d ln V is −2.52 eV and dE/dP is 11.1 meV per GPa.", "The least direct gap changes by +52 meV when squeezed and by −53 meV when stretched, so its dE/d ln V is −2.64 eV and its dE/dP is 11.7 meV per GPa.", "The integral of the spin density's size, which is 0.63 μB per atom, changes by −0.34% when squeezed and by +0.37% when stretched, so d ln m/d ln V is 0.18. The net moment doesn't change."]}, "run_times": {"this_property": ["r²SCAN+U relaxation in a fixed cell, 5 runs (10 atoms, 432 k-points, spin-polarised): from 8 s (2 steps) to 39 s (5 steps) on 16 vCPUs, summing to 90 s.", "r²SCAN+U single point with band energies, 3 runs (10 atoms, 432 k-points, bands at 42 k-points, spin-polarised): 6 to 17 s each on 16 vCPUs, summing to 29 s.", "Together these used 32 vCPU-minutes."]}}